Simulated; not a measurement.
{"formula": "ScZrCo2", "space_group": "Fm-3m", "property": "magnetic moments under pressure", "method": {"name": "r²SCAN, from cells of slightly less and more volume with the shape and atoms relaxed, at 0 K", "program": "dft", "known_error": "In our tests of r²SCAN on three strongly magnetic metals, the net moment's fall with pressure was within 12% of the measured one in two of them, but three times too small in YFe₂, and in 29 crystals whose d ln m/d ln V was 1 or more, another meta-GGA found no magnetic order in half, and typically differed by a factor of two in the rest."}, "notes": ["The remaining notes are on the crystal's structure and ground state.", "r²SCAN can give a metal moments that are too large, or that the real one lacks, and can choose the wrong order."], "structure": {"cell": {"a": 6.346}, "sites": [["Sc", "4a", 0, 0, 0], ["Zr", "4b", 0.5, 0.5, 0.5], ["Co", "8c", 0.25, 0.25, 0.25]], "relaxed_in": "r²SCAN", "starting_structure": "a calculated one from the Materials Project"}, "values": {"log_moment_slope_with_log_volume": 1.66, "hydrostatic_bulk_modulus_GPa": 122}, "ground_state": {"method": "r²SCAN", "program": "dft", "energy_above_hull_meV_per_atom": 0, "magnetic_order": "ferromagnetic"}, "notes_on_the_results": {"notes": ["With 2% less and more volume (steps of 0.02 in ln V), and the shape and atoms relaxed, in the same magnetic order, the pressure changes by +2.55 and −2.34 GPa, which is a bulk modulus of 122 GPa.", "The integral of the spin density's size, which is 1.03 μB per atom, changes by −3.31% when squeezed and by +3.35% when stretched, so d ln m/d ln V is 1.66. The net moment changes by +0.002 and −0.004 μB per formula unit."]}, "run_times": {"this_property": ["r²SCAN relaxation in a fixed cell, 3 runs (4 atoms, 15×15×15 k-mesh, spin-polarised, 1 step): 8 to 9 s each on 16 vCPUs (AMD EPYC), summing to 25 s."]}}